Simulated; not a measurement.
{"fragment": "CHNC", "formula": "C2HN", "face": "Ni(111)", "about": "Part of a network of reactions for the thermal atomic layer deposition of Ni on itself. The slab was cut from the crystal at rev-vdW-DF2's lattice (a = 3.497 Å), and is 6.1 Å thick, with its lowest 50% of atoms held. It's a magnet in rev-vdW-DF2, with up to 0.7 μB on an atom, and the learned potentials that proposed its structures take no spin. In rev-vdW-DF2's tests of this slab with Cl, CO and an adatom, a finer k-mesh than the energies' moved an energy of adsorption by up to 0.01 eV (0.8%), a wider cell (where the site was the same) by 0.007 eV (0.4%), and more held layers by 0.01 eV (0.6%), where the percentages are of those energies' mean size. r²SCAN+rVV10 makes the clean slab a stronger magnet than rev-vdW-DF2 does (0.81 μB an atom against 0.65), and can stand apart on it: counted from CH₄ and H₂, it puts a C atom 0.48 eV higher, against at most 0.13 on the pure metals without spin.", "method": "Plane-wave PAW DFT. rev-vdW-DF2 made the structures and vibrations, from starts that learned potentials proposed, and r²SCAN+rVV10, optB88-vdW and RPBE are single points on those structures. optB88-vdW is close kin to rev-vdW-DF2, so their agreement shows little, and RPBE has no dispersion, so it binds large fragments too weakly. A star marks what is adsorbed. Each fragment is alone in its cell on a clean face, where a film that grows is crowded and rough. Energies are electronic, with no zero-point energy unless they say so. The slab is Ni64, with its lowest 32 atoms held, in a cell of 0.85 nm² by 22.5 Å, with a dipole correction. Its k-mesh is 2×2 shifted for structures and 3×3 shifted for energies, which are extrapolated from a Gaussian smearing of 0.2 eV. Each energy had a search for lower electronic states. rev-vdW-DF2's also tested for a magnet, and the other methods have spin only where it found one. Free molecules and solids were relaxed in rev-vdW-DF2 too, in cells and meshes of their own, and each method has one cutoff for them and the slab. Atoms count as bonded within 1.22 times the sum of their covalent radii plus 0.1 Å, and hollows of different stacking aren't told apart. Wavenumbers are with the slab held still, so by the reduced mass the stretch of a bond to one of its atoms is too low, by up to about half where that atom is much the lighter.", "search": "The learned potential PET-MAD relaxed 112 starts, which were made by docking it at random sites. It then tried 64 changes to the lowest. Another learned potential relaxed 144 more starts. DFT relaxed 4 of the proposed structures.", "known_errors": ["Against 9 binding energies of H, O and small molecules on Ru, Rh and Ir, derived from measurements, the mean absolute error was 0.33 eV (29% of the mean size) in rev-vdW-DF2, 0.49 (43%) in r²SCAN+rVV10, 0.33 (29%) in optB88-vdW and 0.29 (25%) in RPBE. In rev-vdW-DF2, all of them were too strong. RPBE's error is mostly that of NH₃ and two alkanes, which it binds too weakly or not at all. In rev-vdW-DF2, 7 differences between them of over 0.2 eV (0.61 on average) were 25% off, and 100% had the right sign. So rev-vdW-DF2 missed our pass mark (0.2 eV and 25%, with differences under 50% off and 85% right in sign). Trends between faces are barely tested. No measured case had a halogen, a precursor or a large ligand, or was on Mo or a compound.", "A random 75 early fragments were searched again, about three times as hard and from another seed. In rev-vdW-DF2 that found a state over 0.1 eV lower (3% of a mean formation energy) in 6 of them, by at most 0.8 eV. The larger ones among them had had about 50 to 65 starts on PET-MAD, where later ones have 112."], "first_starts_that_became_something_else_on_PET-MAD": {"CNC* + H*": 2, "CHCN*": 2, "CCHN*": 1}, "formation_energy_eV": {"reaction": "2 CH4(g) + NH3(g) → CHNC* + 5 H2(g)", "rev-vdW-DF2": 3.82, "r²SCAN+rVV10": 4.32, "optB88-vdW": 3.84, "RPBE": 4.94, "range": "1.12 eV, 26% of their mean size (0.50 eV without RPBE)", "signs": "agree"}, "in_rev-vdW-DF2": {"bonded": "C to 3 Ni (×2); N to 1 Ni", "bonds_to_the_slab_Å": {"C1–Ni(s)": [1.85, 1.85, 1.97], "N2–Ni(s)": [2.13], "C3–Ni(s)": [1.91, 2.13, 2.13]}, "own_bonds_Å": {"C1–N2": 1.3, "N2–C3": 1.39, "C3–H4": 1.1}, "bader_charge_e": -0.73, "bader_charges_e": {"C1": 0.2, "N2": -1.1, "C3": 0.08, "H4": 0.08}, "work_function_eV": {"clean": 5.33, "with_it": 5.27}, "d_band_centre_of_the_bonded_atoms_when_clean_eV": -1.46, "moment_of_the_cell_μB": {"clean": 41.45, "with_it": 39.2}, "largest_move_of_a_slab_atom_Å": 0.16, "wavenumbers_cm-1": "192 220 272 374 422 439 476 669 956 1136 1297 2935", "poses_and_their_eV_above_it_on_the_structures_mesh": [["C to 3 Ni (×2); N to 1 Ni", 0.0], ["C to 3 Ni (×2); N to 1 Ni", 0.07], ["C to 3 Ni; C to 1 Ni", 0.19]], "structure_Å": "C1 0.00 0.00 1.22; N2 0.36 -1.00 1.98; C3 1.24 -1.97 1.51; H4 1.48 -2.72 2.29; Ni(s) 1.15 0.80 0.01; Ni(s) -1.33 0.74 0.16; Ni(s) -0.18 -1.53 -0.01; Ni(s) 2.40 -1.44 0.09; Ni(s) 1.14 -3.55 0.09"}, "run_times": ["a search for a fragment's poses with the learned potential PET-MAD (68 atoms): 399 s on 16 vCPUs (Intel Xeon).", "relaxations with a learned potential, and not DFT (68 atoms): 17 s on one shared H100.", "rev-vdW-DF2 relaxation of a slab, 5 runs (64 to 68 atoms): 78 to 173 s each on 16 vCPUs (AMD EPYC, Intel Xeon).", "rev-vdW-DF2 single point on a slab, with a search for lower electronic states, 3 runs (64 to 68 atoms): 145 to 258 s each on 16 vCPUs (AMD EPYC, Intel Xeon).", "r²SCAN+rVV10 single point on a slab, with a search for lower electronic states, 2 runs (64 to 68 atoms): 336 to 550 s each on 16 vCPUs (AMD EPYC, Intel Xeon).", "optB88-vdW single point on a slab, with a search for lower electronic states, 2 runs (64 to 68 atoms): 142 to 158 s each on 16 vCPUs (AMD EPYC).", "RPBE single point on a slab, with a search for lower electronic states, 2 runs (64 to 68 atoms): 316 to 428 s each on 16 vCPUs (Intel Xeon).", "rev-vdW-DF2 force constants of an adsorbate by finite differences in the DFT code (68 atoms): 904 s on 16 vCPUs (Intel Xeon)."]}